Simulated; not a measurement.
{"material": "Zn₀.₅Mg₀.₅Se₀.₅Te₀.₅/InP on InP(110)", "family": "junctions between semiconductors of different families", "design": {"substrate": "InP", "face": "110", "first": "Zn0.5Mg0.5Se0.5Te0.5", "second": "InP"}, "junction": "Zn₀.₅Mg₀.₅Se₀.₅Te₀.₅/InP on InP(110)", "substrate": "InP", "face": "110", "method": "VASP. Each layer is strained to the substrate's lattice and relaxed in r²SCAN+rVV10. Its band edges are HSE06's, plus the shift that spin–orbit coupling gives the valence edge in r²SCAN. A superlattice of the two, relaxed in r²SCAN, lines them up. An alloy's conduction edge is the centre of its lowest unfolded valley. Its valence edge comes from the centre of its cell's three top levels, split again by the standard three-band formula, with its parents' calculated splitting under this strain and the cell's own strength of spin–orbit coupling.", "check_against_measurements": {"summary": "Against 14 measured junctions between families, the barrier for holes missed by 0.38 eV on average and by up to 0.75. Ten have germanium or its tin alloy as one side, six of them from one laboratory, and all ten steps came out too large in size. Only two join a III–V to a II–VI, and both came out about 0.2 eV too small. The other two, with silicon and copper chloride, came out 0.6 eV too small, and silicon-rich layers were left out of these rules after that was seen. Ten were measured on (001), where the offset depends on the interface's make-up, and all were calculated on (110). Barriers for electrons missed by 0.34 on average, their changes were no better than predicting none, and the gaps weren't scored.", "properties": {"barrier for holes": {"bar": "missed, with values 0.38 eV off on average against a bar of 0.34, though its error in a change is 0.17 where predicting no change has 0.49", "least_change_taken_as_resolved": "0.65 eV"}}, "failed": {"barrier for electrons": "an error in a change of 0.34 eV, against a bar of 0.17 and 0.33 for predicting no change"}}, "limits": "The atoms are at rest and the interfaces abrupt. Each layer is taken as coherent and uniform, whether or not it could be grown so. This method's gaps are mostly too small, by up to about 0.3 eV in cubic III–V compounds, 0.5 in cubic II–VI ones and 0.9 in ZnO, so it can close a narrow gap that is really open. Real interfaces between families mix and dope each other, which is left out. Against the centre of the top levels in cells of 256 atoms, in r²SCAN without spin–orbit coupling, an alloy's valence edge was mostly within 0.04 eV, but up to 0.12 too low in alloys of very unlike anions, whose highest, partly localised level lay up to 0.18 above it. The small cell also mixes the valleys, so the conduction edge can lie 0.3 eV above the cell's lowest level, and is then uncertain by about 0.1.", "definition": "A barrier is the step in energy that a carrier meets in passing from the first layer into the second, as the mean of the superlattice's two interfaces. For electrons it is the second layer's conduction edge less the first's, and for holes the first layer's valence edge less the second's.", "barriers_eV": {"HSE06": {"electrons": -0.744, "holes": -0.363}, "HSE06 with spin–orbit coupling": {"electrons": -0.744, "holes": -0.221}}, "alignment_as_calculated": "of type I, with both carriers in the second layer, though its smaller barrier is near enough to zero for the method's error to change the type", "first_layer": {"material": "Zn0.5Mg0.5Se0.5Te0.5", "cell": "one special quasirandom structure of 32 atoms", "unstrained_a_by_Vegards_law_A": 6.03, "mean_strain_in_plane_percent": -2.4, "strain_along_growth_axis_percent": 2.08, "mean_tensile_stress_in_plane_GPa": -2.0, "mean_bond_lengths_A": {"Mg–Se": 2.554, "Mg–Te": 2.736, "Zn–Se": 2.47, "Zn–Te": 2.614}, "band_gap_eV": {"HSE06": 2.518, "HSE06 with spin–orbit coupling": 2.349}, "HSE06_valleys_above_conduction_edge_eV": {"Γ": [0.0], "X": [0.76, 0.76, 0.49], "Δ": [0.9, 0.9, 0.65], "L": [1.04, 1.16, 0.83, 0.83]}, "splitting_of_top_two_valence_bands_from_its_parents_under_this_strain_eV": 0.156, "small_cells_own_highest_level_above_the_valence_edge_eV": 0.081, "structure_before_relaxing": {"cell_A": [[8.323, 0.0, 0.0], [0.0, 11.77, 0.0], [0.0, 0.0, 8.653]], "symbols": ["Zn", "Se", "Zn", "Te", "Mg", "Se", "Mg", "Te", "Zn", "Se", "Mg", "Te", "Zn", "Te", "Mg", "Se", "Mg", "Se", "Zn", "Te", "Mg", "Te", "Zn", "Se", "Zn", "Te", "Zn", "Se", "Mg", "Te", "Mg", "Se"], "positions_A": [[0.0, 0.0, 1.082], [0.0, 1.471, 3.245], [2.081, 2.942, 3.245], [2.081, 4.414, 1.082], [0.0, 0.0, 5.408], [0.0, 1.471, 7.572], [2.081, 2.942, 7.572], [2.081, 4.414, 5.408], [0.0, 5.885, 1.082], [0.0, 7.356, 3.245], [2.081, 8.828, 3.245], [2.081, 10.299, 1.082], [0.0, 5.885, 5.408], [0.0, 7.356, 7.572], [2.081, 8.828, 7.572], [2.081, 10.299, 5.408], [4.161, 0.0, 1.082], [4.161, 1.471, 3.245], [6.242, 2.942, 3.245], [6.242, 4.414, 1.082], [4.161, 0.0, 5.408], [4.161, 1.471, 7.572], [6.242, 2.942, 7.572], [6.242, 4.414, 5.408], [4.161, 5.885, 1.082], [4.161, 7.356, 3.245], [6.242, 8.828, 3.245], [6.242, 10.299, 1.082], [4.161, 5.885, 5.408], [4.161, 7.356, 7.572], [6.242, 8.828, 7.572], [6.242, 10.299, 5.408]]}, "structure_after_relaxing": {"cell_A": [[8.323, 0.0, 0.0], [0.0, 11.77, 0.0], [0.0, 0.0, 8.705]], "symbols": ["Zn", "Se", "Zn", "Te", "Mg", "Se", "Mg", "Te", "Zn", "Se", "Mg", "Te", "Zn", "Te", "Mg", "Se", "Mg", "Se", "Zn", "Te", "Mg", "Te", "Zn", "Se", "Zn", "Te", "Zn", "Se", "Mg", "Te", "Mg", "Se"], "positions_A": [[-0.098, 0.132, 1.141], [-0.038, 1.478, 3.206], [2.05, 2.807, 3.241], [2.054, 4.415, 1.19], [-0.054, 0.091, 5.389], [-0.121, 1.346, 7.67], [1.908, 2.864, 7.647], [1.992, 4.331, 5.346], [-0.032, 5.978, 1.212], [-0.113, 7.29, 3.303], [1.907, 8.829, 3.372], [2.015, 10.399, 1.127], [-0.131, 5.84, 5.316], [-0.044, 7.229, 7.577], [2.029, 8.987, 7.481], [2.03, 10.392, 5.373], [4.334, 0.088, 1.253], [4.196, 1.56, 3.312], [6.273, 2.906, 3.319], [6.27, 4.338, 1.103], [4.216, -0.072, 5.273], [4.246, 1.432, 7.572], [6.36, 2.953, 7.545], [6.358, 4.223, 5.412], [4.19, 5.896, 1.113], [4.236, 7.389, 3.246], [6.357, 8.891, 3.245], [6.356, 10.321, 1.225], [4.336, 5.749, 5.443], [4.195, 7.351, 7.658], [6.293, 9.099, 7.645], [6.301, 10.25, 5.319]]}}, "second_layer": {"material": "InP", "cell": "four atoms", "unstrained_a_by_Vegards_law_A": 5.885, "mean_strain_in_plane_percent": 0.0, "strain_along_growth_axis_percent": -0.0, "mean_tensile_stress_in_plane_GPa": -0.0, "mean_bond_lengths_A": {"In–P": 2.548}, "band_gap_eV": {"HSE06": 1.411, "HSE06 with spin–orbit coupling": 1.384}, "HSE06_valleys_above_conduction_edge_eV": {"Γ": [0.0], "L": [0.81, 0.81, 0.81, 0.81], "X": [0.97, 0.97, 0.97], "Δ": [1.04, 1.04, 1.04]}, "r2SCAN_splitting_of_top_two_valence_bands_eV": 0.0, "structure_before_relaxing": {"cell_A": [[4.161, 0.0, 0.0], [0.0, 5.885, 0.0], [0.0, 0.0, 4.161]], "symbols": ["In", "P", "In", "P"], "positions_A": [[0.0, 0.0, 1.04], [0.0, 1.471, 3.121], [2.081, 2.942, 3.121], [2.081, 4.414, 1.04]]}, "structure_after_relaxing": {"cell_A": [[4.161, 0.0, 0.0], [0.0, 5.885, 0.0], [0.0, 0.0, 4.161]], "symbols": ["In", "P", "In", "P"], "positions_A": [[0.0, 0.0, 1.04], [0.0, 1.471, 3.121], [2.081, 2.942, 3.121], [2.081, 4.414, 1.04]]}}, "superlattice_before_relaxing": {"cell_A": [[8.323, 0.0, 0.0], [0.0, 11.77, 0.0], [0.0, 0.0, 34.055]], "symbols": ["Zn", "Se", "Zn", "Te", "Mg", "Se", "Mg", "Te", "Zn", "Se", "Mg", "Te", "Zn", "Te", "Mg", "Se", "Mg", "Se", "Zn", "Te", "Mg", "Te", "Zn", "Se", "Zn", "Te", "Zn", "Se", "Mg", "Te", "Mg", "Se", "Zn", "Se", "Zn", "Te", "Mg", "Se", "Mg", "Te", "Zn", "Se", "Mg", "Te", "Zn", "Te", "Mg", "Se", "Mg", "Se", "Zn", "Te", "Mg", "Te", "Zn", "Se", "Zn", "Te", "Zn", "Se", "Mg", "Te", "Mg", "Se", "In", "P", "In", "P", "In", "P", "In", "P", "In", "P", "In", "P", "In", "P", "In", "P", "In", "P", "In", "P", "In", "P", "In", "P", "In", "P", "In", "P", "In", "P", "In", "P", "In", "P", "In", "P", "In", "P", "In", "P", "In", "P", "In", "P", "In", "P", "In", "P", "In", "P", "In", "P", "In", "P", "In", "P", "In", "P", "In", "P", "In", "P", "In", "P"], "positions_A": [[8.224, 0.132, 1.141], [8.285, 1.478, 3.206], [2.05, 2.807, 3.241], [2.054, 4.415, 1.19], [8.268, 0.091, 5.389], [8.202, 1.346, 7.67], [1.908, 2.864, 7.647], [1.992, 4.331, 5.346], [8.29, 5.978, 1.212], [8.209, 7.29, 3.303], [1.907, 8.829, 3.372], [2.015, 10.399, 1.127], [8.191, 5.84, 5.316], [8.279, 7.229, 7.577], [2.029, 8.987, 7.481], [2.03, 10.392, 5.373], [4.334, 0.088, 1.253], [4.196, 1.56, 3.312], [6.273, 2.906, 3.319], [6.27, 4.338, 1.103], [4.216, 11.698, 5.273], [4.246, 1.432, 7.572], [6.36, 2.953, 7.545], [6.358, 4.223, 5.412], [4.19, 5.896, 1.113], [4.236, 7.389, 3.246], [6.357, 8.891, 3.245], [6.356, 10.321, 1.225], [4.336, 5.749, 5.443], [4.195, 7.351, 7.658], [6.293, 9.099, 7.645], [6.301, 10.25, 5.319], [8.224, 0.132, 9.846], [8.285, 1.478, 11.911], [2.05, 2.807, 11.946], [2.054, 4.415, 9.895], [8.268, 0.091, 14.093], [8.202, 1.346, 16.375], [1.908, 2.864, 16.351], [1.992, 4.331, 14.051], [8.29, 5.978, 9.917], [8.209, 7.29, 12.008], [1.907, 8.829, 12.077], [2.015, 10.399, 9.832], [8.191, 5.84, 14.02], [8.279, 7.229, 16.282], [2.029, 8.987, 16.185], [2.03, 10.392, 14.078], [4.334, 0.088, 9.957], [4.196, 1.56, 12.017], [6.273, 2.906, 12.024], [6.27, 4.338, 9.807], [4.216, 11.698, 13.977], [4.246, 1.432, 16.277], [6.36, 2.953, 16.25], [6.358, 4.223, 14.117], [4.19, 5.896, 9.818], [4.236, 7.389, 11.951], [6.357, 8.891, 11.95], [6.356, 10.321, 9.93], [4.336, 5.749, 14.147], [4.195, 7.351, 16.362], [6.293, 9.099, 16.349], [6.301, 10.25, 14.024], [0.0, 0.0, 18.45], [0.0, 1.471, 20.53], [2.081, 2.942, 20.53], [2.081, 4.414, 18.45], [0.0, 0.0, 22.611], [0.0, 1.471, 24.692], [2.081, 2.942, 24.692], [2.081, 4.414, 22.611], [0.0, 0.0, 26.772], [0.0, 1.471, 28.853], [2.081, 2.942, 28.853], [2.081, 4.414, 26.772], [0.0, 0.0, 30.934], [0.0, 1.471, 33.014], [2.081, 2.942, 33.014], [2.081, 4.414, 30.934], [0.0, 5.885, 18.45], [0.0, 7.356, 20.53], [2.081, 8.828, 20.53], [2.081, 10.299, 18.45], [0.0, 5.885, 22.611], [0.0, 7.356, 24.692], [2.081, 8.828, 24.692], [2.081, 10.299, 22.611], [0.0, 5.885, 26.772], [0.0, 7.356, 28.853], [2.081, 8.828, 28.853], [2.081, 10.299, 26.772], [0.0, 5.885, 30.934], [0.0, 7.356, 33.014], [2.081, 8.828, 33.014], [2.081, 10.299, 30.934], [4.161, 0.0, 18.45], [4.161, 1.471, 20.53], [6.242, 2.942, 20.53], [6.242, 4.414, 18.45], [4.161, 0.0, 22.611], [4.161, 1.471, 24.692], [6.242, 2.942, 24.692], [6.242, 4.414, 22.611], [4.161, 0.0, 26.772], [4.161, 1.471, 28.853], [6.242, 2.942, 28.853], [6.242, 4.414, 26.772], [4.161, 0.0, 30.934], [4.161, 1.471, 33.014], [6.242, 2.942, 33.014], [6.242, 4.414, 30.934], [4.161, 5.885, 18.45], [4.161, 7.356, 20.53], [6.242, 8.828, 20.53], [6.242, 10.299, 18.45], [4.161, 5.885, 22.611], [4.161, 7.356, 24.692], [6.242, 8.828, 24.692], [6.242, 10.299, 22.611], [4.161, 5.885, 26.772], [4.161, 7.356, 28.853], [6.242, 8.828, 28.853], [6.242, 10.299, 26.772], [4.161, 5.885, 30.934], [4.161, 7.356, 33.014], [6.242, 8.828, 33.014], [6.242, 10.299, 30.934]]}, "superlattice_after_relaxing": {"cell_A": [[8.323, 0.0, 0.0], [0.0, 11.77, 0.0], [0.0, 0.0, 34.055]], "symbols": ["Zn", "Se", "Zn", "Te", "Mg", "Se", "Mg", "Te", "Zn", "Se", "Mg", "Te", "Zn", "Te", "Mg", "Se", "Mg", "Se", "Zn", "Te", "Mg", "Te", "Zn", "Se", "Zn", "Te", "Zn", "Se", "Mg", "Te", "Mg", "Se", "Zn", "Se", "Zn", "Te", "Mg", "Se", "Mg", "Te", "Zn", "Se", "Mg", "Te", "Zn", "Te", "Mg", "Se", "Mg", "Se", "Zn", "Te", "Mg", "Te", "Zn", "Se", "Zn", "Te", "Zn", "Se", "Mg", "Te", "Mg", "Se", "In", "P", "In", "P", "In", "P", "In", "P", "In", "P", "In", "P", "In", "P", "In", "P", "In", "P", "In", "P", "In", "P", "In", "P", "In", "P", "In", "P", "In", "P", "In", "P", "In", "P", "In", "P", "In", "P", "In", "P", "In", "P", "In", "P", "In", "P", "In", "P", "In", "P", "In", "P", "In", "P", "In", "P", "In", "P", "In", "P", "In", "P", "In", "P"], "positions_A": [[8.236, 0.169, 1.025], [8.288, 1.464, 3.166], [2.051, 2.801, 3.2], [2.068, 4.472, 1.171], [8.279, 0.113, 5.365], [8.208, 1.356, 7.643], [1.923, 2.849, 7.617], [1.994, 4.321, 5.311], [8.302, 6.089, 1.09], [8.21, 7.292, 3.281], [1.905, 8.813, 3.419], [2.03, 10.392, 1.177], [8.195, 5.84, 5.291], [8.278, 7.254, 7.532], [2.048, 8.983, 7.48], [2.031, 10.407, 5.384], [4.333, 0.128, 1.117], [4.2, 1.55, 3.233], [6.278, 2.902, 3.33], [6.251, 4.448, 1.195], [4.201, 11.721, 5.212], [4.251, 1.42, 7.537], [6.355, 2.954, 7.542], [6.358, 4.224, 5.413], [4.176, 6.033, 0.971], [4.232, 7.4, 3.214], [6.356, 8.903, 3.239], [6.353, 10.318, 1.196], [4.332, 5.74, 5.392], [4.201, 7.342, 7.606], [6.277, 9.11, 7.591], [6.298, 10.289, 5.289], [8.224, 0.124, 9.807], [8.287, 1.481, 11.866], [2.049, 2.809, 11.903], [2.056, 4.422, 9.852], [8.286, 0.126, 14.058], [8.219, 1.426, 16.311], [1.921, 2.958, 16.431], [1.984, 4.303, 14.03], [8.293, 5.988, 9.855], [8.208, 7.301, 11.948], [1.906, 8.831, 12.095], [2.013, 10.387, 9.834], [8.188, 5.817, 13.928], [8.291, 7.277, 16.133], [2.041, 9.06, 16.272], [2.026, 10.396, 14.1], [4.323, 0.081, 9.926], [4.194, 1.564, 11.976], [6.276, 2.909, 12.012], [6.27, 4.347, 9.794], [4.188, 11.723, 13.943], [4.227, 1.471, 16.257], [6.335, 3.05, 16.39], [6.355, 4.199, 14.128], [4.19, 5.906, 9.778], [4.234, 7.399, 11.914], [6.353, 8.907, 11.901], [6.346, 10.325, 9.873], [4.327, 5.703, 14.058], [4.159, 7.34, 16.248], [6.25, 9.093, 16.231], [6.296, 10.302, 13.95], [-0.018, -0.04, 18.59], [0.003, 1.498, 20.591], [2.082, 2.965, 20.572], [2.072, 4.369, 18.469], [0.002, -0.018, 22.648], [0.001, 1.462, 24.725], [2.081, 2.936, 24.723], [2.084, 4.425, 22.658], [0.0, 0.001, 26.82], [0.004, 1.459, 28.914], [2.081, 2.941, 28.879], [2.081, 4.409, 26.802], [0.0, -0.02, 31.006], [-0.026, 1.414, 33.108], [2.072, 2.83, 32.931], [2.08, 4.42, 30.957], [-0.004, 5.794, 18.571], [-0.003, 7.36, 20.56], [2.08, 8.83, 20.496], [2.062, 10.308, 18.426], [-0.001, 5.89, 22.651], [0.0, 7.355, 24.738], [2.081, 8.826, 24.704], [2.085, 10.279, 22.609], [0.001, 5.881, 26.824], [0.005, 7.344, 28.917], [2.081, 8.82, 28.856], [2.082, 10.299, 26.785], [0.004, 5.896, 31.031], [-0.002, 7.317, 33.159], [2.078, 8.742, 32.947], [2.084, 10.286, 30.938], [4.167, -0.078, 18.624], [4.159, 1.492, 20.602], [6.243, 2.949, 20.501], [6.264, 4.332, 18.354], [4.164, -0.01, 22.659], [4.165, 1.467, 24.731], [6.246, 2.941, 24.684], [6.241, 4.417, 22.599], [4.165, -0.002, 26.814], [4.162, 1.464, 28.895], [6.246, 2.935, 28.856], [6.246, 4.404, 26.776], [4.163, -0.005, 30.985], [4.175, 1.437, 33.062], [6.241, 2.864, 32.89], [6.248, 4.437, 30.92], [4.176, 5.76, 18.581], [4.167, 7.353, 20.557], [6.244, 8.832, 20.516], [6.249, 10.283, 18.43], [4.165, 5.898, 22.654], [4.165, 7.358, 24.737], [6.245, 8.83, 24.725], [6.242, 10.282, 22.627], [4.165, 5.877, 26.813], [4.16, 7.345, 28.897], [6.244, 8.813, 28.894], [6.245, 10.294, 26.816], [4.163, 5.895, 31.002], [4.177, 7.333, 33.106], [6.26, 8.779, 33.024], [6.241, 10.287, 30.981]]}, "run_times": ["r²SCAN+rVV10 relaxation of a strained layer in VASP, 2 runs (4 to 32 atoms): 53 to 5,149 s each on 16 vCPUs (AMD EPYC, Intel Xeon).", "r²SCAN and HSE06 levels of a strained layer in VASP, 2 runs (4 to 32 atoms): 90 to 1,899 s each on 16 vCPUs (AMD EPYC, Intel Xeon).", "r²SCAN levels of a strained layer, without and with spin–orbit coupling, in VASP, 2 runs (4 to 32 atoms): 52 to 887 s each on 16 vCPUs (AMD EPYC, Intel Xeon).", "r²SCAN relaxation of the superlattice in VASP (128 atoms): 3,078 s on 60 vCPUs (AMD EPYC)."]}